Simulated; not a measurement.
{"material": "Ti₂N on 3C-SiC(001)", "family": "contacts to silicon carbide", "design": {"semiconductor": "3C-SiC", "face": "(001)", "contact": "Ti2N"}, "name": "Ti₂N on 3C-SiC(001)", "semiconductor": "3C-SiC", "semiconductor_face": "(001)", "contact": "Ti2N", "contact_structure": "relaxed from COD 1100031", "contact_space_group": "P4_2/mnm", "spin": "none, so any magnetic order is left out", "terminating_element": null, "segregated_element": null, "method": "Periodic cells of alternating semiconductor and contact, each with two interfaces and its own orientation of the contact, which takes the strain. The learned potential PET-MAD chose each cell's endings and arrangement. Our DFT code then relaxed all but the semiconductor's middle in r²SCAN (PAW, 480 eV). A barrier joins r²SCAN's Fermi level to the bulk's HSE06 band edges through the electrostatic potential in that middle, with spin–orbit coupling in the valence edge. It and the interface energy are means of the cell's two interfaces. The interface energy is against the bulk semiconductor and the strained contact, whose strain energy is the learned potential's, at the chemical potentials given, which are in the middle of any range that is left free, and against the pure element for any added atoms. That with no reservoir has each cell at the potentials that favour it least, of those that the two crystals allow. A relaxation has settled once its forces are under 0.12 eV/Å and the next step promises under 0.03 eV, or once they are under 0.35 eV/Å and two steps have gained under 0.03 eV.", "check_against_measurements": {"summary": "This method failed its comparison with measurements on such contacts. Against 8 published barriers of cleanly laid or reacted contacts on bare 6H-SiC, it was 0.39 eV off (root mean square), and 0.18 eV too high on average. Seven more, on oxygen-covered 3C-SiC, were 0.71 eV too low. Over all 15, the difference between two contacts was 0.51 eV off, which is worse than the 0.41 eV of predicting none, and had the right sign in only 12 of 23 pairs that differ by 0.2 eV or more. Most compounds, and interface energies, are unchecked. The calculated gaps are 0.11 to 0.14 eV under the measured ones in Hara's thesis (Kyoto University). So these values are this method's, and aren't known to be a real contact's.", "properties": {}}, "notes": ["with one cell, the barrier is that of the arrangement found, and another search could give a different one", "every interface is clean and at 0 K; the search lets the outer 3 to 4 Å of each crystal mix, which for a reactive metal can take up most or all of the contact, as that may be only 11 Å thick", "the search is short and can miss the lowest arrangement, and the barriers have no image lowering or band bending", "the k-mesh is shifted to leave out the zone's centre, so states at a band's very edge aren't sampled; a negative barrier means that the Fermi level lies in the band, and its size is rough", "VASP supplied the band edges' small steps from the k-mesh to the true extrema, and the spin–orbit shift"], "electron_barrier_eV": 0.41, "hole_barrier_eV": 1.81, "hse06_band_gap_eV": 2.22, "interface_energy_J_per_m2": 2.14, "interface_energy_with_no_reservoir_J_per_m2": 3.53, "values_are": "means over the cells", "cells_without_a_result": 0, "barrier_standard_error_eV": 0.27, "barrier_standard_error_is": "from the 0.27 eV by which such a contact's cells usually scatter", "chemical_potentials_against_the_elements_eV": {"Si": -0.36, "C": -0.36, "Ti": -1.1, "N": -2.2}, "cells": [{"contact_face": "(100)", "contact_strains_percent": [1.9, -6.4], "area_angstrom2": 56.9, "formula": "C63N16Si60Ti40", "electron_barrier_eV": 0.41, "hole_barrier_eV": 1.81, "interface_energy_J_per_m2": 2.14, "rough_electron_barriers_at_the_semiconductors_upper_and_lower_faces_from_the_field_in_its_middle_eV": [0.34, 0.47], "k_mesh": [4, 4, 1], "largest_force_eV_per_angstrom": 0.115, "relaxation_settled": true, "thickest_mixed_layer_angstrom": 0.0, "contact_atoms": 56, "contact_atoms_over_3.6_angstrom_from_the_semiconductors": 33, "structure_from_the_learned_potential": {"lattice_angstrom": [[6.157, 0.0, 0.0], [0.0, 9.236, 0.0], [0.014, -0.783, 34.625]], "species": ["Ti", "Ti", "Ti", "Ti", "N", "N", "N", "N", "Ti", "Ti", "Ti", "Ti", "Ti", "Ti", "Ti", "Ti", "C", "C", "C", "C", "C", "Si", "Si", "Si", "Si", "Si", "Si", "C", "C", "C", "C", "C", "C", "Si", "Si", "Si", "Si", "Si", "Si", "C", "C", "C", "C", "C", "C", "Si", "Si", "Si", "Si", "Si", "Si", "C", "C", "C", "C", "C", "C", "Si", "Si", "Si", "Si", "Si", "Si", "C", "C", "C", "C", "C", "C", "Si", "Si", "Si", "Si", "Si", "Si", "C", "C", "C", "C", "C", "C", "Si", "Si", "Si", "Si", "Si", "Si", "C", "C", "C", "C", "C", "C", "Si", "Si", "Si", "Si", "Si", "Si", "C", "C", "C", "C", "C", "C", "Si", "Si", "Si", "Si", "Si", "Si", "C", "C", "C", "C", "C", "C", "Si", "Si", "Si", "Si", "Si", "Si", "C", "C", "C", "C", "C", "C", "Si", "Si", "Si", "Si", "Si", "Si", "C", "C", "C", "C", "Ti", "Ti", "Ti", "Ti", "Ti", "Ti", "Ti", "Ti", "N", "N", "N", "N", "Ti", "Ti", "Ti", "Ti", "Ti", "Ti", "Ti", "Ti", "N", "N", "N", "N", "Ti", "Ti", "Ti", "Ti", "Ti", "Ti", "Ti", "Ti", "N", "N", "N", "N", "Ti", "Ti", "Ti", "Ti"], "cartesian_positions_angstrom": [[1.531, 7.622, -14.957], [4.607, 3.007, -14.954], [1.528, 3.018, -14.958], [4.599, 7.664, -14.848], [6.13, 1.893, -14.14], [3.083, 1.893, -14.141], [0.016, 6.509, -14.065], [3.025, 6.51, -14.051], [1.522, 5.307, -13.194], [1.535, 0.861, -13.14], [4.603, 5.532, -13.057], [4.603, 0.718, -13.085], [3.137, 3.069, -12.487], [6.081, 3.061, -12.485], [0.301, 7.685, -12.368], [2.733, 7.661, -12.319], [4.584, 7.802, -12.101], [0.01, 4.979, -11.549], [3.052, 4.987, -11.548], [0.018, 1.17, -11.504], [3.053, 1.185, -11.502], [4.61, 4.751, -10.45], [1.535, 4.765, -10.436], [4.612, 1.415, -10.432], [1.539, 1.395, -10.408], [4.907, 7.722, -10.253], [1.329, 7.7, -10.122], [4.616, 3.086, -9.429], [1.536, 3.085, -9.424], [4.617, 6.172, -9.233], [4.624, 9.241, -9.204], [1.533, 6.129, -9.155], [1.538, 0.026, -9.137], [3.075, 3.085, -8.268], [0.0, 3.086, -8.266], [3.086, 6.164, -8.141], [3.09, 9.235, -8.129], [6.146, 6.143, -8.117], [6.152, 0.022, -8.103], [3.086, 4.593, -7.11], [3.087, 1.574, -7.106], [6.147, 4.582, -7.094], [6.15, 1.587, -7.09], [3.084, 7.696, -7.052], [6.151, 7.697, -7.046], [1.541, 4.602, -6.006], [1.543, 1.564, -6.003], [4.614, 4.597, -5.996], [4.616, 1.567, -5.994], [1.54, 7.696, -5.974], [4.616, 7.695, -5.966], [1.541, 3.083, -4.899], [1.54, 6.146, -4.906], [1.54, 0.013, -4.908], [4.616, 3.082, -4.89], [4.617, 6.145, -4.901], [4.617, 0.013, -4.904], [3.079, 0.0, -3.81], [3.079, 3.079, -3.81], [3.079, 6.157, -3.81], [6.157, 0.0, -3.81], [6.157, 3.079, -3.81], [6.157, 6.157, -3.81], [3.079, 1.539, -2.721], [3.079, 4.618, -2.721], [3.079, 7.696, -2.721], [6.157, 1.539, -2.721], [6.157, 4.618, -2.721], [6.157, 7.696, -2.721], [4.618, 7.696, -1.633], [4.618, 1.539, -1.633], [4.618, 4.618, -1.633], [1.539, 7.696, -1.633], [1.539, 1.539, -1.633], [1.539, 4.618, -1.633], [4.618, 0.0, -0.544], [4.618, 3.079, -0.544], [4.618, 6.157, -0.544], [1.539, 0.0, -0.544], [1.539, 3.079, -0.544], [1.539, 6.157, -0.544], [0.0, 6.157, 0.544], [0.0, 0.0, 0.544], [0.0, 3.079, 0.544], [3.079, 6.157, 0.544], [3.079, 0.0, 0.544], [3.079, 3.079, 0.544], [0.0, 7.696, 1.633], [0.0, 1.539, 1.633], [0.0, 4.618, 1.633], [3.079, 7.696, 1.633], [3.079, 1.539, 1.633], [3.079, 4.618, 1.633], [1.539, 4.618, 2.721], [1.539, 7.696, 2.721], [1.539, 1.539, 2.721], [4.618, 4.618, 2.721], [4.618, 7.696, 2.721], [4.618, 1.539, 2.721], [1.539, 6.157, 3.81], [1.539, 0.0, 3.81], [1.539, 3.079, 3.81], [4.618, 6.157, 3.81], [4.618, 0.0, 3.81], [4.618, 3.079, 3.81], [3.079, 3.099, 4.894], [3.079, 6.132, 4.895], [3.079, -0.002, 4.899], [6.157, 3.099, 4.894], [6.158, 6.133, 4.895], [6.158, -0.002, 4.899], [3.08, 7.659, 5.97], [0.001, 7.66, 5.97], [6.158, 1.573, 5.971], [3.079, 1.573, 5.971], [3.079, 4.614, 6.04], [-0.0, 4.614, 6.039], [4.619, 7.647, 7.037], [1.54, 7.647, 7.037], [1.54, 1.581, 7.039], [4.619, 1.581, 7.039], [4.618, 4.613, 7.152], [1.539, 4.614, 7.152], [4.619, -0.004, 7.997], [1.54, -0.004, 7.997], [4.618, 6.153, 8.257], [1.539, 6.153, 8.257], [4.617, 3.076, 8.266], [1.539, 3.076, 8.266], [0.001, -0.004, 9.029], [3.08, -0.004, 9.029], [3.08, 6.296, 9.376], [0.001, 6.296, 9.376], [3.078, 2.906, 9.381], [6.157, 2.906, 9.381], [6.156, 7.912, 10.274], [3.078, 7.912, 10.274], [3.076, 1.297, 10.291], [6.154, 1.297, 10.291], [4.616, 4.568, 10.97], [1.538, 4.568, 10.97], [4.618, 9.2, 11.204], [1.539, 9.2, 11.204], [6.155, 6.883, 11.986], [3.077, 6.883, 11.986], [3.079, 2.346, 11.973], [0.0, 2.346, 11.973], [4.619, 3.458, 12.758], [1.541, 3.458, 12.758], [4.617, 7.988, 12.858], [1.538, 7.988, 12.858], [3.079, 4.547, 13.674], [0.001, 4.547, 13.673], [3.079, 9.128, 13.759], [6.157, 9.128, 13.76], [1.539, 2.237, 14.509], [1.539, 6.844, 14.571], [4.618, 2.236, 14.51], [4.617, 6.844, 14.574], [3.079, 1.128, 15.416], [3.077, 5.726, 15.412], [6.155, 1.128, 15.416], [6.156, 5.726, 15.411], [1.539, 0.018, 16.295], [1.538, 4.626, 16.281], [4.618, 0.015, 16.299], [4.618, 4.617, 16.271], [3.081, 2.331, 17.1], [3.089, 6.926, 17.131], [6.155, 2.33, 17.1], [6.147, 6.927, 17.129], [1.54, 3.438, 17.977], [1.54, 8.05, 17.981], [4.617, 3.441, 17.984], [4.618, 8.023, 18.013], [3.087, 9.138, 18.859], [3.079, 4.533, 18.872], [6.149, 9.134, 18.865], [6.155, 4.533, 18.868]]}, "structure_relaxed_in_r2scan": {"lattice_angstrom": [[6.157, 0.0, 0.0], [0.0, 9.236, 0.0], [0.026, -0.83, 34.586]], "species": ["Ti", "Ti", "Ti", "Ti", "N", "N", "N", "N", "Ti", "Ti", "Ti", "Ti", "Ti", "Ti", "Ti", "Ti", "C", "C", "C", "C", "C", "Si", "Si", "Si", "Si", "Si", "Si", "C", "C", "C", "C", "C", "C", "Si", "Si", "Si", "Si", "Si", "Si", "C", "C", "C", "C", "C", "C", "Si", "Si", "Si", "Si", "Si", "Si", "C", "C", "C", "C", "C", "C", "Si", "Si", "Si", "Si", "Si", "Si", "C", "C", "C", "C", "C", "C", "Si", "Si", "Si", "Si", "Si", "Si", "C", "C", "C", "C", "C", "C", "Si", "Si", "Si", "Si", "Si", "Si", "C", "C", "C", "C", "C", "C", "Si", "Si", "Si", "Si", "Si", "Si", "C", "C", "C", "C", "C", "C", "Si", "Si", "Si", "Si", "Si", "Si", "C", "C", "C", "C", "C", "C", "Si", "Si", "Si", "Si", "Si", "Si", "C", "C", "C", "C", "C", "C", "Si", "Si", "Si", "Si", "Si", "Si", "C", "C", "C", "C", "Ti", "Ti", "Ti", "Ti", "Ti", "Ti", "Ti", "Ti", "N", "N", "N", "N", "Ti", "Ti", "Ti", "Ti", "Ti", "Ti", "Ti", "Ti", "N", "N", "N", "N", "Ti", "Ti", "Ti", "Ti", "Ti", "Ti", "Ti", "Ti", "N", "N", "N", "N", "Ti", "Ti", "Ti", "Ti"], "cartesian_positions_angstrom": [[1.509, 7.553, -15.042], [4.596, 2.948, -15.018], [1.514, 2.949, -15.033], [4.59, 7.566, -14.984], [6.118, 1.87, -14.17], [3.072, 1.87, -14.174], [-0.009, 6.539, -14.038], [3.026, 6.531, -14.046], [1.504, 5.4, -13.094], [1.522, 0.928, -13.124], [4.586, 5.597, -13.014], [4.588, 0.757, -13.073], [3.12, 3.109, -12.592], [6.074, 3.102, -12.587], [0.253, 7.852, -12.47], [2.738, 7.816, -12.479], [4.56, 7.818, -12.043], [-0.003, 4.909, -11.519], [3.06, 4.909, -11.519], [0.004, 1.223, -11.509], [3.057, 1.252, -11.505], [4.608, 4.72, -10.424], [1.533, 4.726, -10.414], [4.61, 1.42, -10.416], [1.534, 1.412, -10.404], [4.916, 7.713, -10.242], [1.318, 7.692, -10.216], [4.615, 3.073, -9.401], [1.531, 3.073, -9.394], [4.626, 6.163, -9.226], [4.631, 9.233, -9.2], [1.534, 6.144, -9.185], [1.54, 0.001, -9.171], [3.074, 3.074, -8.258], [-0.002, 3.076, -8.252], [3.083, 6.166, -8.151], [3.086, 9.224, -8.139], [6.155, 6.141, -8.119], [6.161, 0.015, -8.109], [3.084, 4.596, -7.109], [3.082, 1.559, -7.103], [6.15, 4.584, -7.088], [6.155, 1.573, -7.082], [3.084, 7.692, -7.052], [6.156, 7.693, -7.047], [1.544, 4.6, -6.005], [1.545, 1.558, -5.999], [4.613, 4.597, -5.996], [4.614, 1.559, -5.996], [1.543, 7.694, -5.974], [4.618, 7.694, -5.97], [1.542, 3.08, -4.896], [1.54, 6.145, -4.903], [1.54, 0.008, -4.903], [4.615, 3.077, -4.891], [4.617, 6.146, -4.901], [4.617, 0.009, -4.901], [3.079, 0.0, -3.81], [3.079, 3.079, -3.81], [3.079, 6.157, -3.81], [6.157, 0.0, -3.81], [6.157, 3.079, -3.81], [6.157, 6.157, -3.81], [3.079, 1.539, -2.721], [3.079, 4.618, -2.721], [3.079, 7.696, -2.721], [6.157, 1.539, -2.721], [6.157, 4.618, -2.721], [6.157, 7.696, -2.721], [4.618, 7.696, -1.633], [4.618, 1.539, -1.633], [4.618, 4.618, -1.633], [1.539, 7.696, -1.633], [1.539, 1.539, -1.633], [1.539, 4.618, -1.633], [4.618, 0.0, -0.544], [4.618, 3.079, -0.544], [4.618, 6.157, -0.544], [1.539, 0.0, -0.544], [1.539, 3.079, -0.544], [1.539, 6.157, -0.544], [0.0, 6.157, 0.544], [0.0, 0.0, 0.544], [0.0, 3.079, 0.544], [3.079, 6.157, 0.544], [3.079, 0.0, 0.544], [3.079, 3.079, 0.544], [0.0, 7.696, 1.633], [0.0, 1.539, 1.633], [0.0, 4.618, 1.633], [3.079, 7.696, 1.633], [3.079, 1.539, 1.633], [3.079, 4.618, 1.633], [1.539, 4.618, 2.721], [1.539, 7.696, 2.721], [1.539, 1.539, 2.721], [4.618, 4.618, 2.721], [4.618, 7.696, 2.721], [4.618, 1.539, 2.721], [1.539, 6.157, 3.81], [1.539, 0.0, 3.81], [1.539, 3.079, 3.81], [4.618, 6.157, 3.81], [4.618, 0.0, 3.81], [4.618, 3.079, 3.81], [3.079, 3.103, 4.9], [3.078, 6.139, 4.901], [3.078, 0.001, 4.902], [6.157, 3.103, 4.9], [6.157, 6.139, 4.901], [6.157, 0.001, 4.902], [3.078, 7.67, 5.972], [-0.0, 7.67, 5.972], [6.157, 1.571, 5.968], [3.078, 1.571, 5.968], [3.079, 4.619, 6.033], [0.0, 4.619, 6.033], [4.618, 7.654, 7.047], [1.539, 7.654, 7.047], [1.539, 1.589, 7.042], [4.618, 1.589, 7.042], [4.618, 4.62, 7.155], [1.539, 4.621, 7.155], [4.618, 0.007, 8.007], [1.539, 0.008, 8.008], [4.618, 6.166, 8.237], [1.539, 6.166, 8.236], [4.618, 3.071, 8.243], [1.54, 3.071, 8.244], [-0.0, 0.006, 9.039], [3.079, 0.006, 9.039], [3.078, 6.256, 9.391], [0.0, 6.256, 9.391], [3.079, 2.978, 9.395], [6.157, 2.979, 9.395], [6.158, 7.91, 10.276], [3.078, 7.91, 10.276], [3.079, 1.32, 10.295], [6.157, 1.32, 10.294], [4.618, 4.622, 11.204], [1.538, 4.622, 11.203], [4.618, 9.172, 11.222], [1.539, 9.171, 11.218], [6.157, 6.881, 11.993], [3.079, 6.881, 11.993], [3.078, 2.327, 11.987], [0.0, 2.326, 11.987], [4.618, 3.388, 12.838], [1.539, 3.387, 12.837], [4.618, 7.965, 12.867], [1.539, 7.967, 12.867], [3.077, 4.434, 13.766], [0.0, 4.434, 13.766], [3.077, 9.047, 13.816], [6.158, 9.047, 13.815], [1.539, 2.136, 14.487], [1.539, 6.746, 14.524], [4.617, 2.131, 14.483], [4.618, 6.743, 14.524], [3.08, 1.084, 15.422], [3.077, 5.69, 15.413], [6.156, 1.084, 15.422], [6.158, 5.69, 15.413], [1.54, 0.046, 16.347], [1.538, 4.659, 16.356], [4.617, 0.043, 16.346], [4.618, 4.657, 16.348], [3.08, 2.36, 17.033], [3.081, 6.958, 17.038], [6.155, 2.359, 17.033], [6.153, 6.958, 17.039], [1.539, 3.405, 17.966], [1.539, 8.004, 17.946], [4.618, 3.406, 17.966], [4.618, 7.976, 17.953], [3.087, 9.017, 18.87], [3.085, 4.427, 18.917], [6.15, 9.016, 18.877], [6.151, 4.427, 18.916]]}}], "notes_on_the_results": {"notes": ["the search could add or remove atoms at the chemical potentials given, as if from a reservoir, and the interface energy includes what that gained; had the two crystals been their only source, with pure elements left over, the same cells would give 3.53 J/m², or less if those elements reacted in turn"]}, "run_times": ["structure search with the learned potential PET-MAD, 2 runs (147 to 179 atoms): 779 to 933 s each on 16 vCPUs (AMD EPYC).", "r²SCAN relaxation in our DFT code (179 atoms): 250 s on 16 vCPUs (AMD EPYC).", "r²SCAN single point in our DFT code (179 atoms): 605 s on 16 vCPUs (AMD EPYC)."]}